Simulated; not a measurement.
{"formula": "RbHgSbSe3", "space_group": "P2_1/c", "property": "surface energy and band edges", "of": {"face": "(0 1 0)", "termination": "Rb (out of RbSe), with half a plane of Hg at 0.14 Å, Se (out of RbSe) at 0.38 Å and 2 Se at 2.40 Å beneath it as cut"}, "method": {"name": "r²SCAN+rVV10 on a slab, with HSE06 for the band edges that are marked so", "program": "dft", "known_error": "In our tests on ten faces, ionisation energies were on average 0.4 eV off in HSE06 and 0.8 in r²SCAN, and up to 1.1 and 1.7 too low (MgO), and seven faces' affinities 0.3 and 0.4 eV off on average, and up to 0.9 and 1.2; the surface energy is untested."}, "notes": ["The band edges are the crystal's own, and leave out the face's states in the gap.", "The cut isn't flat, but goes round some atoms.", "The slab is bare and stoichiometric. A learned potential (PET-OMat) chose its cut and starting positions, from which r²SCAN+rVV10 relaxed it, with its middle held. A reconstruction may have been missed.", "The values leave out spin–orbit coupling.", "The remaining notes are on the crystal's structure and ground state.", "The gap in r²SCAN+rVV10 is typically 20 to 30% too narrow, by our tests."], "caution": "Some of these results are doubtful; see the notes after them.", "values": {"surface_energy_J_per_m2": 0.51, "ionisation_energy_eV": 3.87, "electron_affinity_eV": 2.56, "ionisation_energy_hse06_eV": 4.07, "electron_affinity_hse06_eV": 2.29, "gap_at_face_eV": 1.18, "filled_surface_states_above_valence_top_eV": 0.12, "tensile_surface_stress_averaged_over_directions_N_per_m": -0.5, "outer_atoms_move_out_from_slab_middle_A": {"Rb": -0.47}}, "structure": {"cell": {"a": 7.716, "b": 11.276, "c": 8.885, "beta": 106.77}, "sites": [["Rb", "4e", 0.0083, 0.2364, 0.3786], ["Hg", "4e", 0.411, 0.7488, 0.4779], ["Sb", "4e", 0.4367, 0.0014, 0.2334], ["Se", "4e", 0.2241, 0.5504, 0.4558], ["Se", "4e", 0.2233, 0.5519, 0.9044], ["Se", "4e", 0.3647, 0.2295, 0.2165]], "relaxed_in": "r²SCAN+rVV10", "starting_structure": "a measured one from the Crystallography Open Database", "slab": {"atoms": 48, "thickness_A": 22.6, "surface_cell": {"a": 7.72, "b": 8.89, "gamma": 106.8}}}, "ground_state": {"method": "r²SCAN+rVV10", "program": "dft", "energy_above_hull_meV_per_atom": 0, "magnetic_order": "none"}, "notes_on_the_results": {"notes": ["Relaxing moves Rb atoms by up to 1.9 Å, so the values are of a face that has rearranged, and may no longer end as it was cut.", "The cut breaks 12.2 Rb–Se (3.45 to 3.66 Å) and 6.1 Hg–Se (2.64 to 2.78 Å) bonds per nm², besides 3.0 Sb–Se (3.40 Å) contacts, for the two new faces together.", "Another cut of this face gives 0.48 J/m².", "Another cut of this face gives 0.49 J/m²."]}, "run_times": {"this_property": ["The learned potential PET-OMat, first guess at the structure, which DFT may not use (24 atoms): 11 s on 4 vCPUs (AMD EPYC).", "The learned potential PET-OMat, screening and relaxations of candidate slabs, 3 runs (at most 128 atoms): from 81 s (1 face) to 14 min (14 faces) on 16 vCPUs (AMD EPYC), summing to 18 min.", "r²SCAN+rVV10 relaxation in a fixed cell, 12 runs (cell with vacuum): from 34 s (24 atoms, 6 k-points, 7 steps) to 5.1 min (72 atoms, 6 k-points, 8 steps) on 16 vCPUs, summing to 23 min.", "r²SCAN+rVV10 single point, 18 runs: from 9 s (24 atoms, 4 k-points, cell with vacuum) to 5.4 min (72 atoms, 6 k-points, cell with vacuum) on 16 vCPUs (Intel Xeon), summing to 18 min.", "r²SCAN+rVV10 single point, 3 runs (24 atoms): from 33 s (18 k-points) to 39 s (4 k-points, cell with vacuum) on 4 vCPUs (Intel Xeon), summing to 1.9 min.", "r²SCAN+rVV10 single point with band energies, 7 runs: from 14 s (24 atoms, 24 k-points, bands at 1 k-point) to 8.8 min (120 atoms, 4 k-points, bands at 14 k-points, cell with vacuum) on 16 vCPUs (Intel Xeon), summing to 25 min.", "r²SCAN+rVV10 single point with band energies (24 atoms, 12 k-points, bands at 1 k-point): 31 s on 4 vCPUs (Intel Xeon).", "HSE06 single point with band energies (24 atoms, 20 k-points, bands at 2 k-points): 57 s on 32 vCPUs (Intel Xeon).", "HSE06 single point, 6 runs (cell with vacuum): from 60 s (24 atoms, 4 k-points) to 3.4 min (48 atoms, 4 k-points) on 16 vCPUs (Intel Xeon), summing to 12 min.", "Together these used 26 vCPU-hours.", "These runs were for 6 cuts of its faces together."]}}